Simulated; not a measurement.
{"formula": "Ba2NbVS6", "space_group": "C2/m", "property": "effective masses", "method": {"name": "r²SCAN without spin–orbit coupling or phonons, as the bare bands' conductivity masses, averaged over each edge's carriers at 300 K", "program": "The DFT code and BoltzTraP2 26.3.1", "known_error": "We have no test on magnets, whose masses depend strongly on the functional."}, "notes": ["A carrier's mass is the harmonic mean over directions.", "The distance to the next band is the least at one k-point, among the states within 0.1 eV of the edge.", "The moments are held in their order, which a real crystal may have lost at 300 K. Another order, even of nearly the same energy, can halve or double a heavy mass.", "The remaining notes are on the crystal's structure and ground state.", "r²SCAN can choose the wrong magnetic order, or give one to a crystal that really has none."], "caution": "Some of these results are doubtful; see the notes after them.", "values": {"electron_mass_mₑ": 0.87, "electron_masses_by_direction_mₑ": {"along b": 0.4, "at 2° from a": 1.2, "at 2° from the normal to the ab plane": 9.6}, "electron_density_of_states_mass_mₑ": 1.5, "effective_density_of_conduction_states_at_300_K_per_cm3": 4.5e+19, "distance_to_the_next_conduction_band_of_its_spin_eV": 0.25, "hole_mass_mₑ": 1.7, "hole_masses_by_direction_mₑ": {"along b": 1.4, "at 7° from the normal to the bc plane": 1.6, "at 7° from c": 2.7}, "hole_density_of_states_mass_mₑ": 1.5, "effective_density_of_valence_states_at_300_K_per_cm3": 4.6e+19, "distance_to_the_next_valence_band_of_its_spin_eV": 0.04}, "structure": {"cell": {"a": 11.894, "b": 6.805, "c": 12.294, "beta": 111.9}, "sites": [["Ba", "4i", 0.1283, 0, 0.3685], ["Ba", "4i", 0.288, 0, 0.8771], ["Nb", "2a", 0, 0, 0], ["Nb", "2d", 0, 0.5, 0.5], ["V", "4i", 0.4249, 0, 0.2465], ["S", "4i", 0.2189, 0, 0.1025], ["S", "4i", 0.3662, 0, 0.6102], ["S", "8j", 0.0188, 0.2523, 0.8661], ["S", "8j", 0.1231, 0.2524, 0.6402]], "relaxed_in": "r²SCAN", "starting_structure": "a calculated one from the Alexandria database"}, "ground_state": {"method": "r²SCAN", "program": "dft", "energy_above_hull_meV_per_atom": 34, "magnetic_order": "antiferromagnetic"}, "notes_on_the_results": {"notes": ["The gap of these bands, 0.10 eV, is well under HSE06's, 1.09, but HSE06 can overstate the gaps of such compounds, so either may be the nearer.", "The real crystal may be a metal, without these band edges.", "The magnetic cell is twice as large as the crystal's primitive cell. That folds the bands, so the next band can be the same one, brought from another wavevector.", "The remaining notes are on the crystal's structure and ground state.", "The crystal's relaxation began in space group R-3m with 20 atoms in the primitive cell, and didn't keep that symmetry.", "Calculated moments can open a gap as narrow as this crystal's in one that is really a metal, as r²SCAN's do in TaSe₂, though a real gap may also be wider."]}, "run_times": {"this_property": ["r²SCAN single point with band energies, 8 runs (40 atoms, 48 k-points, spin-polarised): from 59 s (bands at 20 k-points) to 5.2 min (bands at 160 k-points) on 16 vCPUs (AMD EPYC), summing to 27 min.", "BoltzTraP2, band interpolation and Boltzmann transport (40 atoms, 18 bands, 657 irreducible k-points): 14 s on 4 vCPUs (AMD EPYC).", "Together these used 7.2 vCPU-hours."]}}